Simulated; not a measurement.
{"formula": "Cu2VBr6", "space_group": "C2/c", "property": "orbital make-up of the electronic states", "method": {"name": "r²SCAN+U+rVV10 (U = 1 eV on V), with Löwdin's projections of the states", "program": "our DFT code", "known_error": "In our tests on eleven compounds of Cr to Ni, VASP's U, which acts on other orbitals than our DFT code's, gave the d states 1 to 9 points more of the valence edge, in one made the lowest empty state another band's, and moved the d states' centre up by up to 0.4 eV and the anion's p down by up to 0.6 in the five where those were compared, while another choice of orbitals often changes a share by 10 to 60% of itself."}, "notes": ["Our DFT code projects the states on free atoms' orbitals, made orthogonal by Löwdin's method, and our own script averages over energy, so counts and shares are approximate.", "A shell's centre is the mean energy of the middle 80% of its filled states, over all its element's atoms, and its marks are the means around their 10% and 90% points. Its count includes its share of the bonds, so a formally empty shell has one too.", "Energies are from the Fermi level, and states are counted down to −12 eV, or −17 for V 3d and Br 4p. A shell may have gaps between its marks, so its centre is a mean and needn't be a level. Weight in a distant band can pull a mark far out, and the centre too.", "The U lowers the filled states of the shell that it acts on and raises the empty ones, so these figures depend on its size.", "Densities of states are of both spins, and are converged to about 5%, except beside narrow peaks and in dips. Those at the Fermi level are averaged over about 0.1 eV, so beside a steep edge they take in its tail.", "The rest of the states lies in shells that aren't named, such as most elements' outer s, or in no orbital, as between the atoms. Most metals' empty p shells aren't projected on, so their neighbours' counts and shares take in part of that weight.", "These states are calculated without spin–orbit coupling, which would split Br 4p.", "The remaining notes are on the crystal's structure and ground state.", "r²SCAN binds monovalent Cu in halides too weakly against divalent Cu and the metal, by 0.3 to 0.5 eV for each Cu atom in our tests against measurement. So it makes the real CuCl, CuBr and CuI unstable, and halides with less Cu too stable.", "r²SCAN+U+rVV10 can choose the wrong magnetic order, or give one to a crystal that really has none."], "caution": "The crystal's structure or ground state is in some doubt; see the notes after the results.", "values": {"filled_shells": {"Cu 3d": {"electrons_per_atom": 9.6, "centre_eV": -1.87, "lower_mark_eV": -3.7, "upper_mark_eV": -0.7}, "V 3d": {"electrons_per_atom": 3.5, "centre_eV": -2.33, "lower_mark_eV": -4.6, "upper_mark_eV": -0.8}, "Br 4p": {"electrons_per_atom": 5.4, "centre_eV": -2.92, "lower_mark_eV": -4.7, "upper_mark_eV": -0.9}}, "states_at_the_fermi_level_per_eV_per_atom": 0.15, "mean_states_per_eV_per_atom_in_ranges_from_the_fermi_level": {"−1.5 to 0 eV": 1.14, "−0.3 to 0 eV": 0.24, "0 to 0.3 eV": 0.22, "0 to 1.5 eV": 0.15}, "shares_at_the_fermi_level_percent": {"Cu 3d": 51, "Br 4p": 41, "V 3d": 4, "the rest": 4}, "states_at_the_fermi_level_per_eV_per_atom_of_its_element": {"Cu 3d": 0.35, "V 3d": 0.056, "Br 4p": 0.094}}, "structure": {"cell": {"a": 12.655, "b": 12.115, "c": 6.35, "beta": 104.09}, "sites": [["Cu", "8f", 0.0747, 0.0942, 0.1377], ["V", "4e", 0, 0.4171, 0.25], ["Br", "8f", 0.1202, 0.4336, 0.6266], ["Br", "8f", 0.1274, 0.2797, 0.1371], ["Br", "8f", 0.1161, 0.0893, 0.5733]], "relaxed_in": "r²SCAN+U+rVV10 (U = 1 eV on V)", "starting_structure": "a calculated one from the Alexandria database"}, "ground_state": {"method": "r²SCAN+U+rVV10", "program": "our DFT code", "energy_above_hull_meV_per_atom": 54, "magnetic_order": "ferrimagnetic", "kind_of_order_is_decided_in_this_method": false}, "notes_on_the_results": {"notes": ["Within 1.5 eV of the Fermi level the density of states, per eV and atom and averaged over about 0.1 eV, is highest (1.79) at −0.95 eV. Within 1.5 eV of the Fermi level it is lowest (0.000) at +1.35 eV.", "The remaining notes are on the crystal's structure and ground state.", "The crystal's relaxation moved far from the starting structure.", "The magnetic order is undecided, since the lowest states are too close to rank with confidence.", "The gap depends on the order: in r²SCAN+U+rVV10 and on the same k-points, another state, with opposed spins and no net moment, has a gap of 0.23 eV.", "The electrons with a U may settle in several states, and this is the lowest that a search found in this cell.", "The crystal comes out as a metal with its U, which suits insulators: a U favours moments, and an order of charges or orbitals that would open a gap can be missed."]}, "run_times": {"this_property": ["Our DFT code, r²SCAN+U+rVV10 single point with density of states (18 atoms, 96 k-points, 704-point k-mesh for the density of states, spin-polarised): 3.2 min on 16 vCPUs (Intel Xeon)."]}}